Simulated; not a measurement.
{"formula": "BaB2TeO6", "space_group": "R-3", "property": "electric field gradients and quadrupole couplings", "method": {"name": "r²SCAN", "program": "dft", "known_error": "In our tests on 74 crystals, 83 quadrupole couplings of various elements lay typically 10% from the measured ones, and within 25% four times in five, though small ones can be far off."}, "notes": ["The gradients are for atoms at rest. Vzz is the tensor's principal value of largest size. A coupling is the size of eQVzz/h, for the isotope's tabulated quadrupole moment Q (Stone, IAEA, INDC(NDS)-0833, 2021).", "Spin–orbit coupling is left out, which can move the gradients at and beside Te. In our tests it moved some heavy elements' by next to nothing, and Bi's in Bi₂Se₃ by over half.", "The remaining notes are on the crystal's structure and ground state.", "The gap in r²SCAN is typically 20 to 30% too narrow, by our tests."], "caution": "Some of these results are doubtful; see the notes after them.", "structure": {"cell": {"a": 5.14, "c": 18.147}, "sites": [["Ba", "3a", 0, 0, 0], ["B", "6c", 0, 0, 0.2358], ["Te", "3b", 0, 0, 0.5], ["O", "18f", 0.0423, 0.43, 0.9056]], "relaxed_in": "r²SCAN", "starting_structure": "a calculated one from the Open Quantum Materials Database"}, "values": {"sites": {"Ba": {"Vzz_1e21_V_per_m2": -8.08, "asymmetry": 0.0, "isotope": "137Ba", "quadrupole_coupling_size_MHz": 46.1, "highest_NQR_line_MHz": 23.1}, "B": {"Vzz_1e21_V_per_m2": 2.6, "asymmetry": 0.0, "Vzz_axis": "along c", "isotope": "11B", "quadrupole_coupling_size_MHz": 2.55, "highest_NQR_line_MHz": 1.27}, "Te": {"Vzz_1e21_V_per_m2": 4.46, "asymmetry": 0.0}, "O": {"Vzz_1e21_V_per_m2": 7.31, "asymmetry": 1.0, "isotope": "17O", "quadrupole_coupling_size_MHz": 4.52, "highest_NQR_line_MHz": 1.2}}}, "ground_state": {"method": "r²SCAN", "program": "dft", "energy_above_hull_meV_per_atom": 136, "magnetic_order": "none"}, "notes_on_the_results": {"notes": ["By Löwdin's projections, B's p orbital along the axis of Vzz holds 0.53 electrons, and the two across it 0.64 each on average. These counts move charge from anions to cations, so they compare only between sites with like neighbours, and to about 0.03 electron. In our tests an imbalance of under 0.2 electron followed the gradient poorly.", "Where the asymmetry is near 1, Vzz's sign and axis say little."]}, "run_times": {"this_property": ["r²SCAN single point with electric field gradients (10 atoms, 320 k-points): 9 s on 4 vCPUs (AMD EPYC).", "r²SCAN single point (10 atoms, 320 k-points): 13 s on 4 vCPUs (AMD EPYC).", "Together these used 88 vCPU-seconds."]}}